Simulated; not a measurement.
{"formula": "Sr6YAl(BO3)6", "space_group": "R-3", "property": "Seebeck coefficient against doping and temperature", "of": {"carriers": "holes"}, "method": {"name": "Boltzmann equation at a constant relaxation time, on HSE06's bands with spin–orbit coupling, as our own script fitted them to its levels and r²SCAN's", "program": "The DFT code and BoltzTraP2 26.3.1", "known_error": "In our only tests with gaps over 1 eV in r²SCAN, on three oxides and TiCoSb, whose gaps reach 2.2 eV, it fell short of all 14 measured coefficients, typically by a third."}, "notes": ["BoltzTraP2 interpolated the bands from 73 k-points that symmetry leaves distinct, and misses further points near the edges by about 2 meV.", "Each mass is that of one parabolic band with as many holes and the same conductivity or Seebeck coefficient.", "The values without an axis are for grains of all orientations side by side.", "While one sign of carrier conducts, the coefficient depends on how the relaxation time changes with energy, and not on its length. The second set of values has scattering in proportion to the density of states, which in doped crystals missed measurements by more, nearly always falling short, and sometimes had the wrong sign.", "Doping only moves the Fermi level in the static crystal's bands, which is crude at 10²¹ per cm³. Phonon drag and polarons are left out, and whether the crystal can be so doped or so heated isn't calculated.", "The remaining notes are on the crystal's structure and ground state.", "The gap in r²SCAN is typically 20 to 30% too narrow, by our tests."], "caution": "Some of these results are doubtful; see the notes after them.", "structure": {"cell": {"a": 12.164, "c": 9.089}, "sites": [["Sr", "18f", 0.042, 0.4725, 0.3045], ["Y", "3a", 0, 0, 0], ["Al", "3b", 0, 0, 0.5], ["B", "18f", 0.0573, 0.1901, 0.244], ["O", "18f", 0.0088, 0.2633, 0.195], ["O", "18f", 0.0312, 0.8701, 0.151], ["O", "18f", 0.0413, 0.1494, 0.3884]], "relaxed_in": "r²SCAN", "starting_structure": "a calculated one from the Materials Cloud three-dimensional crystals database, as copied in the data set Massive Atomic Diversity"}, "values": {"net_doping_per_cm3": [1e+18, 1e+19, 1e+20, 1e+21], "seebeck_coefficient_microvolt_per_K": {"300 K": [790, 592, 393, 194], "600 K": [842, 644, 445, 247], "900 K": [870, 672, 473, 274]}, "seebeck_coefficient_with_scattering_by_density_of_states_microvolt_per_K": {"300 K": [789, 590, 392, 194], "600 K": [852, 653, 455, 258], "900 K": [894, 696, 498, 300]}, "seebeck_coefficient_by_axis_microvolt_per_K": {"a": {"300 K": [804, 606, 407, 210], "600 K": [852, 654, 455, 256], "900 K": [878, 680, 482, 283]}, "c": {"300 K": [775, 576, 377, 176], "600 K": [829, 630, 432, 234], "900 K": [857, 659, 460, 261]}}, "conductivity_over_relaxation_time_1e18_per_ohm_m_s": {"300 K": [0.0014, 0.014, 0.14, 1.3], "600 K": [0.00089, 0.0089, 0.088, 0.84], "900 K": [0.00068, 0.0068, 0.067, 0.65]}, "conductivity_over_relaxation_time_by_axis_1e18_per_ohm_m_s": {"a": {"300 K": [0.0011, 0.011, 0.11, 1.0], "600 K": [0.00076, 0.0076, 0.076, 0.73], "900 K": [0.00061, 0.0061, 0.061, 0.59]}, "c": {"300 K": [0.002, 0.02, 0.2, 1.7], "600 K": [0.0011, 0.011, 0.11, 1.0], "900 K": [0.00081, 0.0081, 0.081, 0.77]}}, "fermi_level_below_the_valence_band_top_eV": {"300 K": [-0.2, -0.14, -0.08, -0.02], "600 K": [-0.44, -0.32, -0.2, -0.07], "900 K": [-0.69, -0.51, -0.33, -0.14]}, "conductivity_mass_in_electron_masses": {"300 K": [20, 20, 20, 22], "600 K": [32, 32, 32, 34], "900 K": [42, 42, 42, 44]}, "seebeck_mass_in_electron_masses": {"300 K": [9.9, 9.9, 9.9, 9.1], "600 K": [7.5, 7.4, 7.4, 7.1], "900 K": [6.1, 6.1, 6.1, 5.9]}, "highest_power_factor_over_relaxation_time_1e10_W_per_m_K2_s": {"300 K": 4.7, "600 K": 5.1, "900 K": 4.9}, "doping_at_that_power_factor_per_cm3": {"300 K": 1e+21, "600 K": 1e+21, "900 K": 1e+21}, "seebeck_coefficient_at_that_power_factor_microvolt_per_K": {"300 K": 194, "600 K": 247, "900 K": 274}, "gap_of_these_bands_eV": 6.82}, "ground_state": {"method": "r²SCAN", "program": "dft", "energy_above_hull_meV_per_atom": 0, "magnetic_order": "none"}, "notes_on_the_results": {"notes": ["The holes are so heavy that they may hop rather than move in bands, which the calculation assumes.", "The bands are r²SCAN's, corrected by a fit to HSE06's own levels at 36 k-points. Near the edges the fit misses a point that is left out of it by about 2 meV, on average.", "The bands have a gap of 6.82 eV, against a gap of 5.75 eV in r²SCAN with spin–orbit coupling.", "Within 0.3 eV of their top, the valence bands have maxima at the zone-boundary point k = (0, 1, 0.5) (one valley), at the zone-boundary point k = (0, 1, 0.5) (one valley, 0.03 eV lower), at a point near k = (0, 0, 0.35) (2 valleys, 0.07 eV lower), at a point near k = (0.48, −0.27, 0.4) (one valley, 0.16 eV lower) and further off at other points. Here k is in the reciprocal axes of the conventional cell. Valleys with a barrier of under 15 meV between them count as one.", "The highest power factor is sought among the dopings of 10¹⁷ to 10²¹ per cm³ that give the coefficient the carriers' own sign, and leave the Fermi level within 0.5 eV of the gap. At 300, 600 and 900 K it is still rising at one of those limits."]}, "run_times": {"this_property": ["r²SCAN+SOC single point with band energies, 5 runs (32 atoms, 3×3×3 k-mesh): from 14 s (bands at 4 k-points) to 65 s (bands at 63 k-points) on 16 vCPUs (AMD EPYC), summing to 2.7 min.", "Gaussian-process model of a hybrid's correction to the bands, 3 runs: 1 to 2 s each on 4 vCPUs (AMD EPYC), summing to 4 s.", "HSE06+SOC single point with band energies, 5 runs (32 atoms, 3×3×3 k-mesh, bands at 6 k-points, light settings): 3.9 to 5.2 min each on 16 vCPUs (AMD EPYC), summing to 21 min.", "BoltzTraP2, band interpolation and Boltzmann transport (32 atoms, 24 bands, 73 irreducible k-points): 7 s on 4 vCPUs (AMD EPYC).", "BoltzTraP2, band interpolation and search for valleys (32 atoms, 24 bands, 73 irreducible k-points): 3 s on 4 vCPUs (AMD EPYC).", "Together these used 6.5 vCPU-hours."]}}